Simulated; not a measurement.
{"material": "amorphous SiO₂/largely crystalline HfO₂ with an oxide layer of 50% Be and 50% Nb", "family": "dipole layers between amorphous silica and largely crystalline hafnia", "design": {"dopant": "Nb", "codopant": "Be", "share": 50}, "added_cations_1e14_per_cm2": {"Be": 3.63, "Nb": 3.63}, "method": "Learned potentials made this structure. NEP89 quenched the two films, and PET-MAD relaxed them, and then, with every mass set to 25 u, melted the middle of the stack at 5000 K, held it at 3200 K for 4.5 ps, cooled it to 1400 K in 9 ps and then to 100 K, and relaxed it. r²SCAN at 500 eV (PAW, Γ point, dipole correction) then relaxed it for up to 12 steps, towards 0.12 eV/Å. Atoms tagged 0 stayed where the potentials put them, and those tagged 2 moved as one body. The undoped stacks' and crystalline oxides' values were calculated beforehand in the DFT code, with the same PAW files. A threshold shift is the vacuum step of a blank, which is the same stack with a layer of HfO₂, less this stack's.", "check_against_measurements": "This method missed its check: for six elements, differences between mean shifts were 0.32 V off, where 0.25 was allowed and predicting no change gives 0.44. That supports a large change's direction, and not its size. The other quantities are unchecked. No measured shift was compared for Be. No measured shift was compared for Nb.", "limits": "There is no silicon channel, gate metal or fixed charge, and the layer was put at the interface by hand. The potentials have no explicit long-range electrostatics. PET-MAD's energies favour large dipoles more than r²SCAN's do, so it probably exaggerates differences between layers. The slab's free faces can set its gap. The melt's height is fixed by an assumed volume for each oxide, which the added thickness mostly repeats.", "note": "This is one small glass. Its step scatters from glass to glass by 0.6 to 1.2 V, depending on the layer, so only the mean of many is a prediction. A state's shares are as the DFT code divides it among the atoms, and another division would give other shares.", "zero_of_the_shifts": "The blank only adds HfO₂ to HfO₂, which should shift nothing, yet its vacuum step lies 0.26 ± 0.05 V from that of the stack with no layer, for an unknown cause. So the zero of these shifts is unsure by about that much, and those from the blank were mostly more negative than the measured ones. This layer's mean shift is negative from the blank and positive from the stack with no layer, so the calculation doesn't show which way it moves a threshold.", "threshold_shift_of_all_cells_V": {"mean": -0.103, "standard_error": 0.074, "cells": 126, "mean_from_the_stack_with_no_layer": 0.166}, "r2SCAN": {"vacuum_step_hafnia_less_silica_eV": -1.899, "slab_gap_eV": 3.346, "highest_filled_state_shares": {"O": 0.94, "Si": 0.04, "Hf": 0.0, "Nb": 0.0, "Be": 0.02}, "lowest_empty_state_shares": {"O": 0.32, "Si": 0.02, "Hf": 0.04, "Nb": 0.62, "Be": 0.0}, "threshold_shift_V": -0.486, "largest_force_left_eV_per_angstrom": 0.118, "dopants": {"Be": {"effective_coordination_number": 3.14, "oxygen_bond_angstrom": 1.561, "share_of_its_oxygens_on_Si": 0.31, "share_of_its_oxygens_on_Hf": 0.69}, "Nb": {"effective_coordination_number": 5.09, "oxygen_bond_angstrom": 1.954, "share_of_its_oxygens_on_Si": 0.18, "share_of_its_oxygens_on_Hf": 0.86}}, "Si_O_Si_bridges": 43, "oxygens_on_one_Si": 10, "O_O_bonds": 0}, "structure_from_the_learned_potentials": {"cell_angstrom": [10.5, 10.5, 29.0], "elements": "O Si Si Si O O O Si O O O Si Si O Si O Si Si Si O Si O O Si O O O Si Si O O O O O Si O O Si O O Si O O O O Si O O Si O O O O Si O Si O O O Si Si O O Si O O O O O O O O Hf O O Hf O O O O Hf O O Hf Hf O Hf O O O Hf O Hf O O O O O Hf O Hf O O O Hf O O Hf O O Hf Hf O O Hf O O O O Hf Hf O O O O Hf O Hf O O Hf O O O Hf O O O Hf O Hf O O Hf O O O O O O O O O Nb Nb Nb Be O O O O Be Nb O Be Be", "tags": "1110001111100100011011100101100111000101100000110010101100000111001000012121221112122112221111122121211122121111212222112211112222121122222211211111111111111111111111", "positions_angstrom": [[1.758, 3.538, 14.748], [4.336, 4.304, 11.622], [6.38, 7.398, 9.376], [1.159, 3.825, 6.19], [6.919, 7.622, 6.205], [6.469, 1.469, 6.427], [10.313, 4.286, 10.203], [9.912, 4.963, 11.61], [6.958, 6.972, 18.217], [7.862, 0.138, 11.338], [5.446, 8.464, 10.139], [8.874, 3.632, 6.515], [10.361, 4.846, 8.69], [0.544, 4.661, 12.697], [3.841, 4.795, 5.993], [1.033, 4.197, 7.776], [7.846, 0.888, 7.104], [7.187, 1.072, 10.139], [4.697, 9.901, 10.115], [4.77, 3.497, 5.594], [7.866, 6.26, 11.8], [10.225, 0.831, 10.666], [5.402, 5.684, 16.422], [8.081, 8.376, 7.089], [1.217, 0.791, 8.426], [9.483, 6.554, 11.571], [1.856, 8.238, 7.607], [2.581, 9.516, 12.067], [0.633, 10.389, 9.685], [8.982, 2.022, 6.808], [10.392, 9.069, 9.059], [5.758, 3.825, 12.11], [4.204, 5.929, 11.831], [4.71, 7.076, 14.253], [2.26, 1.358, 7.324], [3.602, 4.779, 7.592], [3.718, 9.927, 8.817], [9.257, 0.658, 11.974], [2.317, 4.683, 5.401], [7.48, 2.583, 10.464], [1.967, 4.407, 13.449], [7.567, 8.204, 8.648], [1.594, 2.268, 6.175], [10.159, 4.002, 5.563], [4.715, 6.122, 5.672], [6.066, 3.047, 6.477], [0.231, 9.268, 15.955], [5.627, 0.692, 10.034], [0.318, 7.854, 8.083], [0.245, 6.421, 8.856], [1.638, 9.713, 10.777], [8.157, 9.908, 6.548], [4.7, 0.028, 17.955], [4.162, 3.597, 8.535], [9.92, 10.235, 13.169], [3.646, 6.774, 13.072], [7.372, 3.883, 5.953], [3.384, 2.216, 8.136], [7.768, 0.681, 8.69], [3.17, 9.232, 7.44], [5.41, 7.195, 6.682], [4.033, 3.968, 10.071], [7.005, 6.365, 10.442], [8.826, 2.314, 14.416], [5.585, 6.609, 8.196], [2.811, 0.039, 6.547], [9.017, 2.055, 12.812], [9.612, 7.793, 6.962], [8.996, 4.578, 7.838], [4.389, 8.449, 6.75], [5.712, 3.369, 8.049], [10.365, 3.145, 18.269], [4.161, 0.007, 23.17], [4.271, 7.505, 17.86], [5.633, 0.008, 21.785], [3.245, 0.006, 19.541], [2.868, 8.765, 23.543], [8.153, 7.007, 21.591], [6.976, 1.796, 19.752], [4.371, 5.351, 19.413], [6.798, 7.213, 14.977], [8.156, 3.508, 21.592], [5.117, 3.307, 18.304], [4.161, 3.508, 23.173], [6.745, 5.261, 22.077], [2.229, 10.07, 17.867], [3.286, 3.526, 19.44], [5.628, 7.009, 21.783], [0.062, 1.757, 23.593], [0.061, 8.759, 23.596], [3.544, 10.316, 16.251], [10.129, 7.031, 18.061], [8.535, 3.488, 19.509], [9.466, 1.774, 20.11], [4.265, 1.743, 19.896], [2.908, 0.009, 21.585], [5.309, 8.757, 23.598], [7.07, 5.147, 19.964], [9.413, 3.508, 23.174], [9.619, 5.249, 19.604], [1.494, 5.262, 22.071], [1.692, 8.618, 19.837], [8.795, 3.829, 14.778], [1.98, 1.045, 15.781], [1.498, 1.76, 22.07], [0.377, 7.011, 21.78], [5.812, 8.596, 16.275], [6.748, 1.758, 22.078], [1.719, 1.727, 19.833], [2.075, 6.498, 17.606], [3.616, 6.812, 16.124], [8.49, 7.043, 19.498], [5.633, 3.509, 21.786], [4.326, 8.778, 19.891], [1.497, 8.76, 22.069], [0.382, 0.01, 21.78], [0.06, 5.259, 23.596], [5.306, 5.259, 23.599], [10.206, 0.384, 18.284], [8.452, 0.109, 19.465], [9.411, 7.009, 23.173], [8.159, 0.002, 21.593], [1.794, 5.238, 19.862], [7.071, 8.874, 19.968], [5.143, 0.425, 15.202], [5.806, 8.775, 18.374], [2.906, 3.51, 21.589], [9.416, 0.006, 23.172], [8.119, 5.261, 23.547], [8.122, 1.76, 23.548], [0.484, 9.035, 18.128], [2.866, 5.264, 23.542], [7.557, 4.01, 17.767], [2.962, 8.578, 15.631], [6.746, 8.758, 22.076], [2.901, 7.018, 21.587], [0.38, 3.511, 21.781], [2.869, 1.761, 23.542], [4.158, 7.01, 23.171], [5.31, 1.758, 23.599], [3.139, 7.036, 19.469], [7.397, 10.211, 17.644], [8.119, 8.758, 23.549], [0.997, 2.861, 16.391], [10.165, 1.641, 15.171], [8.267, 6.26, 15.693], [0.043, 4.812, 16.426], [8.283, 4.602, 11.944], [7.64, 9.086, 14.668], [7.659, 1.407, 15.055], [2.751, 7.963, 12.478], [3.05, 3.73, 12.466], [3.999, 10.067, 11.564], [6.062, 5.045, 18.127], [0.623, 10.466, 14.662], [0.553, 5.317, 18.208], [0.244, 1.737, 19.163], [2.079, 10.26, 13.421], [7.146, 6.874, 13.043], [2.595, 5.848, 14.01], [2.284, 3.702, 17.684], [7.118, 3.536, 11.532], [6.835, 10.329, 15.732], [9.497, 8.842, 19.57], [9.106, 5.022, 15.652], [5.574, 2.068, 19.146]]}, "structure_after_r2SCAN": {"cell_angstrom": [10.5, 10.5, 29.0], "elements": "O Si Si Si O O O Si O O O Si Si O Si O Si Si Si O Si O O Si O O O Si Si O O O O O Si O O Si O O Si O O O O Si O O Si O O O O Si O Si O O O Si Si O O Si O O O O O O O O Hf O O Hf O O O O Hf O O Hf Hf O Hf O O O Hf O Hf O O O O O Hf O Hf O O O Hf O O Hf O O Hf Hf O O Hf O O O O Hf Hf O O O O Hf O Hf O O Hf O O O Hf O O O Hf O Hf O O Hf O O O O O O O O O Nb Nb Nb Be O O O O Be Nb O Be Be", "tags": "1110001111100100011011100101100111000101100000110010101100000111001000012121221112122112221111122121211122121111212222112211112222121122222211211111111111111111111111", "positions_angstrom": [[1.669, 3.51, 14.709], [4.295, 4.259, 11.619], [6.374, 7.406, 9.365], [1.159, 3.825, 6.19], [6.919, 7.622, 6.205], [6.469, 1.469, 6.427], [10.288, 4.274, 10.194], [9.855, 4.946, 11.587], [6.755, 6.927, 18.068], [7.784, 0.126, 11.282], [5.454, 8.475, 10.142], [8.874, 3.632, 6.515], [10.361, 4.846, 8.69], [0.472, 4.613, 12.672], [3.841, 4.795, 5.993], [1.033, 4.197, 7.776], [7.846, 0.888, 7.104], [7.128, 1.088, 10.101], [4.68, 9.899, 10.118], [4.77, 3.497, 5.594], [7.831, 6.25, 11.764], [10.162, 0.843, 10.607], [5.204, 5.637, 16.297], [8.081, 8.376, 7.089], [1.217, 0.791, 8.426], [9.448, 6.542, 11.563], [1.856, 8.238, 7.607], [2.542, 9.515, 12.032], [0.606, 10.406, 9.661], [8.982, 2.022, 6.808], [10.392, 9.069, 9.059], [5.709, 3.785, 12.129], [4.141, 5.887, 11.778], [4.604, 7.071, 14.159], [2.26, 1.358, 7.324], [3.602, 4.779, 7.592], [3.718, 9.927, 8.817], [9.18, 0.652, 11.89], [2.317, 4.683, 5.401], [7.416, 2.594, 10.439], [1.894, 4.367, 13.408], [7.567, 8.204, 8.648], [1.594, 2.268, 6.175], [10.159, 4.002, 5.563], [4.715, 6.122, 5.672], [6.066, 3.047, 6.477], [0.045, 9.197, 15.827], [5.572, 0.712, 10.005], [0.318, 7.854, 8.083], [0.245, 6.421, 8.856], [1.614, 9.768, 10.756], [8.157, 9.908, 6.548], [4.516, 0.011, 17.825], [4.162, 3.597, 8.535], [9.824, 10.207, 13.07], [3.554, 6.759, 12.979], [7.372, 3.883, 5.953], [3.384, 2.216, 8.136], [7.768, 0.681, 8.69], [3.17, 9.232, 7.44], [5.41, 7.195, 6.682], [4.011, 3.93, 10.072], [6.987, 6.344, 10.403], [8.68, 2.286, 14.313], [5.585, 6.609, 8.196], [2.811, 0.039, 6.547], [8.927, 2.045, 12.719], [9.612, 7.793, 6.962], [8.996, 4.578, 7.838], [4.389, 8.449, 6.75], [5.712, 3.369, 8.049], [10.162, 3.089, 18.132], [3.957, -0.057, 23.01], [4.077, 7.476, 17.717], [5.429, -0.056, 21.625], [3.05, -0.044, 19.389], [2.664, 8.701, 23.382], [7.949, 6.943, 21.431], [6.771, 1.747, 19.59], [4.175, 5.304, 19.254], [6.667, 7.227, 14.886], [7.952, 3.444, 21.432], [4.918, 3.243, 18.155], [3.957, 3.444, 23.013], [6.541, 5.197, 21.917], [2.06, 9.948, 17.717], [3.112, 3.478, 19.3], [5.424, 6.945, 21.623], [-0.142, 1.694, 23.433], [-0.143, 8.695, 23.436], [3.382, 10.246, 16.106], [9.927, 6.973, 17.914], [8.34, 3.423, 19.353], [9.268, 1.716, 19.97], [4.072, 1.691, 19.768], [2.704, -0.055, 21.424], [5.105, 8.693, 23.438], [6.872, 5.085, 19.8], [9.209, 3.444, 23.013], [9.417, 5.19, 19.46], [1.29, 5.198, 21.911], [1.49, 8.549, 19.693], [8.632, 3.801, 14.668], [1.81, 0.999, 15.705], [1.294, 1.696, 21.91], [0.173, 6.947, 21.62], [5.604, 8.6, 16.141], [6.544, 1.694, 21.918], [1.512, 1.659, 19.67], [1.884, 6.453, 17.467], [3.437, 6.768, 15.987], [8.288, 6.992, 19.337], [5.429, 3.445, 21.626], [4.133, 8.732, 19.753], [1.293, 8.696, 21.908], [0.178, -0.054, 21.619], [-0.144, 5.196, 23.436], [5.102, 5.195, 23.439], [10.032, 0.328, 18.138], [8.268, 0.051, 19.313], [9.207, 6.945, 23.013], [7.955, -0.062, 21.432], [1.598, 5.184, 19.72], [6.886, 8.814, 19.815], [4.962, 0.417, 15.074], [5.605, 8.737, 18.24], [2.702, 3.446, 21.429], [9.212, -0.058, 23.012], [7.915, 5.197, 23.386], [7.918, 1.696, 23.388], [0.29, 8.969, 17.975], [2.662, 5.2, 23.382], [7.369, 3.952, 17.604], [2.784, 8.518, 15.466], [6.542, 8.695, 21.916], [2.697, 6.954, 21.427], [0.176, 3.447, 21.62], [2.665, 1.697, 23.381], [3.954, 6.946, 23.011], [5.106, 1.694, 23.439], [2.94, 6.994, 19.316], [7.201, 10.191, 17.519], [7.915, 8.694, 23.389], [0.822, 2.798, 16.291], [10.008, 1.592, 15.065], [8.101, 6.227, 15.609], [-0.138, 4.762, 16.296], [8.231, 4.593, 11.913], [7.507, 9.088, 14.594], [7.479, 1.401, 14.918], [2.666, 7.937, 12.365], [2.998, 3.69, 12.452], [3.985, 10.047, 11.575], [5.863, 4.979, 17.974], [0.489, 10.411, 14.571], [0.355, 5.268, 18.074], [0.038, 1.671, 19.017], [2.01, 10.23, 13.39], [7.076, 6.87, 12.979], [2.497, 5.834, 13.92], [2.092, 3.668, 17.571], [7.07, 3.528, 11.529], [6.65, 10.337, 15.617], [9.304, 8.786, 19.414], [8.936, 4.987, 15.544], [5.365, 1.973, 18.965]]}, "run_times": ["melt and quench of 2 cells with the learned potential PET-MAD, 64 runs (166 atoms): 3,505 to 8,430 s each on 4 vCPUs (AMD EPYC).", "r²SCAN relaxation, 128 runs (166 atoms): 115 to 928 s each on 16 vCPUs (AMD EPYC, Intel Xeon).", "HSE06 single point, 4 runs (166 atoms): 408 to 660 s each on 16 vCPUs (AMD EPYC, Intel Xeon)."]}